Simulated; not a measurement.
{"step": "Si2H6* → 2 SiH3*", "covered_by": "Cl*, 11 in the cell, or 9.9 a nm²", "face": "CoSi₂(111)", "about": "Part of a network of reactions for the thermal atomic layer deposition of CoSi2 on itself. The slab was cut from the crystal at rev-vdW-DF2's lattice (a = 5.349 Å), and is 10.7 Å thick, with its lowest 50% of atoms held and Si outermost. In rev-vdW-DF2 it had the lowest surface energy of 18 endings of 9 low-index faces that aren't polar, each in its smallest cell, at chemical potentials midway between those of the film's equilibria with its two neighbouring solids. In rev-vdW-DF2's tests of this slab with Cl, CO and an adatom, a finer k-mesh than the energies' moved an energy of adsorption by up to 0.02 eV (1.6%), a wider cell (where the site was the same) by 0.01 eV (1.2%), and more held layers by 0.09 eV (7.5%), where the percentages are of those energies' mean size.", "method": "Plane-wave PAW DFT in our DFT code. rev-vdW-DF2 made the structures and vibrations, from starts that learned potentials proposed, and r²SCAN+rVV10, optB88-vdW and RPBE are single points on those structures. optB88-vdW is close kin to rev-vdW-DF2, so their agreement shows little. RPBE has no dispersion, so it binds large fragments too weakly, to the slab and to each other. A star marks what is adsorbed. Energies are electronic, with no zero-point energy unless they say so. PET-MAD ran with D3 dispersion. The slab is Co36Si72, with its lowest 54 atoms held, in a cell of 1.12 nm² by 30 Å, with a dipole correction. Its k-mesh is 2×2 shifted for structures and 3×3 shifted for energies, which are extrapolated from a Gaussian smearing of 0.2 eV. Each energy had a search for lower electronic states. rev-vdW-DF2's also tested for a magnet, and the other methods have spin only where it found one. In a bond or a structure the slab's atoms are marked (s) and the layer's (l), and z is from the slab's highest atom under the layer alone. Atoms count as bonded within 1.22 times the sum of their covalent radii plus 0.1 Å, and hollows of different stacking aren't told apart. Wavenumbers are with the slab held still, so by the reduced mass the stretch of a bond to one of its atoms is too low, by up to about half where that atom is much the lighter. The layer is held still too, so the stretch of a heavy atom's bond to one of its light atoms can be several times too low. The layer's copies are spectators, and whatever the equation names is added to them. Every structure has that same count, which stay whole on the slab but are arranged anew, and its energy is taken against the layer alone, as its own search arranged it, which needn't be the lowest way. What is added can squeeze the spectators into the rest of a small cell, which can cost more than on a wide face at this coverage. Only a metal atom that is added, bare or in a complex, may bond to spectators, and not if one of its ligands is their like. Any other bond to one counts as another species, and so as another step. Whether such a layer would form, or last at a process's temperature, isn't tested here. Each reactant and product is at its lowest found, in a cell of its own with the whole layer. But Si2H6* was sought by landing the free molecule, so a lower form may lie behind a barrier. A path may pass through such a form, and the values still count from the given one.", "the_layer_alone_in_rev-vdW-DF2": {"copies_by_their_bonds": {"Cl to 1 Si": 9, "Cl to 1 Co and 1 Si": 2}, "it_rebuilds_the_face": "It moves atoms of the slab by up to about 1.5 Å."}, "search": "The learned potential PET-MAD began 36 scans and 80 guesses with the bonds half made, tried tops in 64 further arrangements of the spectators, and refined the lowest. DFT tried 1 of its lowest paths, and a lower one may exist. Moves between sites, of the spectators too, are taken to be faster than the step.", "known_errors": ["Against 15 barriers of small molecules on Ru, Rh, Ir and NiAl, derived from measurements (three are those of functionals that match molecular beams, one of them RPBE), the mean absolute error was 0.41 eV (46% of the mean size) in rev-vdW-DF2, 0.50 (55%) in r²SCAN+rVV10, 0.35 (39%) in optB88-vdW and 0.16 (18%) in RPBE. On average rev-vdW-DF2 put the 7 from the gas 0.56 eV (77%) too low, the 5 splittings on the surface 0.29 eV (31%) too low and the 3 recombinations 0.28 eV (22%) too high. In rev-vdW-DF2, 29 differences between them of over 0.2 eV (0.87 on average) were 58% off, and 86% had the right sign. So rev-vdW-DF2 missed our pass mark (0.2 eV and 25%, with differences under 50% off and 85% right in sign). RPBE met it. Trends between faces are barely tested. No measured case had a halogen, a precursor or a large ligand, or was on Mo or a silicide.", "That check is of clean faces. Among spectators only two values were checked, water's binding among O on Ru and CO's barrier to burning among O on Rh (with 0.44 of a layer, against the measured 0.5), and the mean absolute error was 0.18 eV (20% of the mean size) in rev-vdW-DF2, 0.33 (37%) in r²SCAN+rVV10, 0.18 (21%) in optB88-vdW and 0.27 (30%) in RPBE. These are too few for a pass.", "A lower arrangement may exist. A fragment that is no step's reactant has seldom had such a start.", "Of 161 random states and tops on covered faces, a search twice as long from another seed found one lower by over 0.1 eV for 29 (18%), by 1.12 eV at most, and only a higher one for 25. It found one for 1 of the 2 that had none.", "In 14 random cases with no spin in the narrower cells, VASP's r²SCAN+rVV10 gave the saddles' heights over their two ends within 0.008 eV of this program's on average (1.0% of their mean size), and 0.04 eV at worst."], "outcome": "On the lowest proposed path DFT found no saddle, and its products relaxed straight back to the reactants. The path may rise further, so the barrier is a lower bound for it. The top is no stationary point: DFT relaxed it with its reacting coordinates held where PET-MAD's path was highest, and with springs on any other bond within the adsorbate that was about to part.", "top_above_the_reactants_eV": {"covered": {"rev-vdW-DF2": 4.19, "r²SCAN+rVV10": 4.45, "optB88-vdW": 4.21, "RPBE": 4.89, "range": "0.70 eV, 16% of their mean size (0.26 eV without RPBE)"}, "clean": {"rev-vdW-DF2": 0.75, "r²SCAN+rVV10": 0.72, "optB88-vdW": 0.87, "RPBE": 0.98}}, "top_above_the_free_molecule_eV": {"covered": {"rev-vdW-DF2": 3.92, "r²SCAN+rVV10": 4.18, "optB88-vdW": 3.83, "RPBE": 5.04, "range": "1.21 eV, 29% of their mean size (0.35 eV without RPBE)", "signs": "agree"}, "clean": {"rev-vdW-DF2": 0.4, "r²SCAN+rVV10": 0.39, "optB88-vdW": 0.44, "RPBE": 1.17}}, "top_above_the_products_eV": {"covered": {"rev-vdW-DF2": 2.71, "r²SCAN+rVV10": 2.39, "optB88-vdW": 2.92, "RPBE": 2.36, "range": "0.56 eV, 22% of their mean size (0.53 eV without RPBE)"}, "clean": {"rev-vdW-DF2": 2.27, "r²SCAN+rVV10": 2.54, "optB88-vdW": 2.19, "RPBE": 2.21}}, "reaction_energy_eV": {"covered": {"rev-vdW-DF2": 1.48, "r²SCAN+rVV10": 2.06, "optB88-vdW": 1.3, "RPBE": 2.53, "range": "1.23 eV, 67% of their mean size (0.76 eV without RPBE)", "signs": "agree"}, "clean": {"rev-vdW-DF2": -1.53, "r²SCAN+rVV10": -1.82, "optB88-vdW": -1.32, "RPBE": -1.23}}, "rates": {"about": "By transition-state theory, at kT/h over the highest in free energy of the top and the two sides, with no tunnelling, diffusion or count of equivalent paths. Where two fragments meet, a constant is per site, and is to be multiplied by both coverages. The adsorbate's atoms vibrate harmonically on a rigid slab, with imaginary modes and those under 50 cm⁻¹ raised to that, which understates the entropy of what is loosely bound. They leave out the layer's own vibrations and the entropy of its arrangements.", "°C": [200, 300, 400], "forward": {"rev-vdW-DF2_zero_point_change_to_the_top_eV": -0.11, "rev-vdW-DF2_prefactor_over_the_top_at_300_°C_per_s": "7.7e+12", "log10_rate_constant_per_s": {"rev-vdW-DF2": [-30.7, -23.0, -17.6], "r²SCAN+rVV10": [-33.4, -25.3, -19.5], "optB88-vdW": [-30.9, -23.2, -17.7], "RPBE": [-38.1, -29.1, -22.8], "range": [7.4, 6.1, 5.2], "range_without_RPBE": [2.7, 2.3, 1.9]}}, "backward": {"rev-vdW-DF2_zero_point_change_to_the_top_eV": -0.17, "rev-vdW-DF2_prefactor_over_the_top_at_300_°C_per_s": "3.2e+15", "log10_rate_constant_per_s": {"rev-vdW-DF2": [-11.7, -6.8, -3.4], "r²SCAN+rVV10": [-8.3, -4.0, -1.0], "optB88-vdW": [-13.9, -8.6, -4.9], "RPBE": [-8.0, -3.7, -0.7], "range": [5.9, 4.9, 4.2], "range_without_RPBE": [5.6, 4.6, 3.9]}}, "from_the_gas": {"about": "Of an ideal gas that is trapped at every collision, and then either leaves or takes this step, on 15 sites a nm². It assumes a free way to where the path begins, which may be a ready hole in the layer, so the real chance may be orders of magnitude lower.", "collisions_per_site_and_s_at_10_Pa": [10000.0, 9300.0, 8600.0], "log10_chance_per_collision_if_the_way_in_is_free": {"rev-vdW-DF2": [-43.1, -35.7, -30.4], "r²SCAN+rVV10": [-45.9, -38.0, -32.4], "optB88-vdW": [-42.1, -34.9, -29.8], "RPBE": [-55.0, -45.6, -38.9], "range": [12.9, 10.7, 9.1], "range_without_RPBE": [3.8, 3.1, 2.6]}}}, "in_rev-vdW-DF2": {"apart": {"Si2H6*": "it lies clear of the slab", "SiH3*": "Si to 1 Si"}, "along_the_path": {"before": {"eV_against_the_top_on_the_structures_mesh": -2.79, "parting_Si1–Si5_Å": 2.35, "bonded": "no bond to the slab"}, "top": {"eV_against_the_top_on_the_structures_mesh": 0.0, "parting_Si1–Si5_Å": 4.21, "bonded": "no bond to the slab"}}, "at_the_top": {"bonds_to_the_slab_Å": "none, and the nearest contact is 2.21 Å", "own_bonds_Å": {"Si1–H2": 1.49, "Si1–H3": 1.52, "Si1–H4": 1.49, "Si5–H6": 1.49, "Si5–H7": 1.49, "Si5–H8": 1.49}, "bader_charge_e": 0.18, "bader_charges_e": {"Si1": 1.95, "H2": -0.63, "H3": -0.6, "H4": -0.63, "Si5": 2.0, "H6": -0.64, "H7": -0.63, "H8": -0.63}, "work_function_eV": {"the_layer_alone": 5.8, "with_it": 5.06}, "moment_of_the_cell_μB": 0.0, "wavenumbers_cm-1": "141i 40 47 64 80 94 103 205 234 262 317 393 599 671 870 891 902 907 1829 2138 2140 2172 2187 2195", "to_the_nearest_spectators_Å": ["Si1–Cl(l) 3.42", "Si1–Cl(l) 3.42", "Si5–Cl(l) 3.42"], "structure_Å": "Si1 0.00 0.00 3.03; H2 -1.31 -0.26 3.69; H3 -0.09 -0.04 1.51; H4 0.58 1.29 3.51; Si5 2.50 -3.08 4.45; H6 2.32 -2.83 5.91; H7 3.91 -2.88 4.01; H8 1.95 -4.39 4.03; Cl(l) 2.46 1.18 0.97; Cl(l) -1.63 -2.66 1.62; Cl(l) 2.56 -2.01 1.20"}}, "notes": ["The two faces' tops are bound in unlike ways, so their difference includes a change of path.", "In RPBE the reactant lies above the free molecule at this structure, so barriers and rates from that state mean little there."], "doubts": ["Some of these results are doubtful; see the notes after them."], "notes_on_the_results": {"doubts": ["Si2H6*, with the layer, moves an atom of the slab by about 1.47 Å, so it doesn't simply lie on the face as that was cut.", "SiH3*, with the layer, moves an atom of the slab by about 1.38 Å, so it doesn't simply lie on the face as that was cut.", "In rev-vdW-DF2 1 of 5 starts of SiH3* didn't stay as they were. The lowest of those moved an atom of the surface by 2.2 Å, 0.64 eV below the given state, which may be short-lived.", "The top, with the layer, moves an atom of the slab by about 1.09 Å, so it doesn't simply lie on the face as that was cut."]}, "run_times": ["a search for a fragment's layers with the learned potential PET-MAD (126 atoms): 2,509 s on 16 vCPUs (AMD EPYC).", "anneals by molecular dynamics, and relaxations with a learned potential, and not DFT (119 atoms): 93 s on one shared H100.", "relaxations with a learned potential, and not DFT (119 atoms): 2 s on one shared H100.", "rev-vdW-DF2 relaxation of a slab in our DFT code, 5 runs (119 atoms): 110 to 124 s each on 16 vCPUs (AMD EPYC, Intel Xeon).", "rev-vdW-DF2 single point on a slab in our DFT code, with a search for lower electronic states, 4 runs (119 to 127 atoms): 31 to 1,109 s each on 16 vCPUs (AMD EPYC, Intel Xeon).", "a search for a fragment's poses with the learned potential PET-MAD (116 atoms): 354 s on 16 vCPUs (AMD EPYC).", "a search for a step's saddles with the learned potential PET-MAD, 2 runs (116 to 127 atoms): 2,392 to 5,661 s each on 16 vCPUs (AMD EPYC, Intel Xeon).", "a search for a fragment's poses among spectators with the learned potential PET-MAD (127 atoms): 959 s on 16 vCPUs (AMD EPYC).", "rev-vdW-DF2 search for a saddle and its ends in our DFT code, with the learned potential PET-MAD choosing the steps, 2 runs (127 atoms): 1,142 to 2,686 s each on 16 vCPUs (AMD EPYC, Intel Xeon).", "r²SCAN+rVV10 single point on a slab in our DFT code, with a search for lower electronic states (119 atoms): 434 s on 16 vCPUs (Intel Xeon).", "optB88-vdW single point on a slab in our DFT code, with a search for lower electronic states (119 atoms): 130 s on 16 vCPUs (AMD EPYC).", "RPBE single point on a slab in our DFT code, with a search for lower electronic states (119 atoms): 49 s on 16 vCPUs (AMD EPYC).", "r²SCAN+rVV10 single point on a slab in our DFT code, with a search for lower electronic states, 2 runs (127 atoms): 209 to 246 s each on 32 vCPUs (AMD EPYC).", "optB88-vdW single point on a slab in our DFT code, with a search for lower electronic states, 2 runs (127 atoms): 141 to 144 s each on 32 vCPUs (AMD EPYC).", "RPBE single point on a slab in our DFT code, with a search for lower electronic states, 2 runs (127 atoms): 122 to 159 s each on 32 vCPUs (AMD EPYC).", "rev-vdW-DF2 force constants of an adsorbate by finite differences in our DFT code, 4 runs (127 atoms): 320 to 667 s each on 16 vCPUs (AMD EPYC).", "rev-vdW-DF2 single point on a slab in our DFT code, with a search for lower electronic states (127 atoms): 250 s on 32 vCPUs (AMD EPYC)."]}